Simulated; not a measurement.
{"formula": "Bi2CdHfO6", "space_group": "R3", "property": "Bader charges", "method": {"name": "r²SCAN, with Bader's analysis of the density", "program": "our DFT code", "known_error": "In our tests on over 100 crystals, our DFT code's and VASP's mean charges of an element differed by 0.01 e in the median, and by about 0.3 e at most, in perchlorates, where our DFT code's match a calculation with all the electrons."}, "notes": ["A Bader charge is not an oxidation state: in a salt it's usually smaller, and in an alloy it also counts how the atoms share the space.", "Our own script averages the atoms' charges, and gives any maximum of the density on a bond between two like atoms of a non-metal or metalloid to those atoms.", "The values leave out spin–orbit coupling.", "The remaining notes are on the crystal's structure and ground state.", "With spin–orbit coupling a gap in r²SCAN is usually too narrow, so it needn't be nearer the real one than the gap without."], "structure": {"cell": {"a": 5.886, "c": 14.72}, "sites": [["Bi", "3a", 0, 0, 0], ["Bi", "3a", 0, 0, 0.4991], ["Cd", "3a", 0, 0, 0.2213], ["Hf", "3a", 0, 0, 0.7117], ["O", "9b", 0.0844, 0.3459, 0.7703], ["O", "9b", 0.0867, 0.6987, 0.2749]], "relaxed_in": "r²SCAN", "starting_structure": "a calculated one from the Alexandria database"}, "values": {"mean_charges_e": {"Bi": 1.93, "Cd": 1.32, "Hf": 2.65, "O": -1.31}, "mean_basin_volumes_Å3": {"Bi": 19.1, "Cd": 14.8, "Hf": 10.4, "O": 14.0}}, "ground_state": {"method": "r²SCAN", "program": "our DFT code", "energy_above_hull_meV_per_atom": 44, "magnetic_order": "none"}, "notes_on_the_results": {"notes": ["The remaining notes are on the crystal's structure and ground state.", "Without spin–orbit coupling, a wide gap in r²SCAN of an oxide of Bi is typically within about 10% of the measured edge of absorption."]}, "run_times": {"this_property": ["Our DFT code, r²SCAN single point with Bader charges (10 atoms, 320 k-points): 37 s on 4 vCPUs (Intel Xeon)."]}}